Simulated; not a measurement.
{"formula": "La2Fe2Al", "space_group": "Cmmm", "property": "magnetic ordering temperature, exchange couplings and magnons", "method": {"name": "r²SCAN linear response, with a classical Monte Carlo", "program": "The DFT code and UppASD 6.0.2"}, "notes": ["These values belong to the calculated collinear order, which may well not be the real one, and another order would have others.", "The spins are turned slightly, with all the electrons free to relax, and the energy is mapped on E = −Σ J e·e over pairs of unit vectors, so a positive J favours parallel spins.", "The model leaves out anisotropy, which can hold a collinear order against a small gain.", "The Curie–Weiss temperature is much rougher than an ordering temperature, and can have the wrong sign where couplings compete.", "A coupling's neighbours are the number of such pairs that an atom of its first site has, on average.", "The remaining notes are on the crystal's structure and ground state.", "r²SCAN puts the magnetic metals Cr, Fe and Co too low in energy beside many of their compounds, so one that has been made can seem unstable, most of all where that element is among its competing phases.", "r²SCAN can give a metal moments that are too large, or that the real one lacks, and can choose the wrong order."], "caution": "Some of these results are doubtful; see the notes after them.", "values": {"neel_temperature_K": 561, "mean_field_temperature_K": 1170, "curie_weiss_temperature_K": 1100, "model_keeps_the_order": false, "magnon_bandwidth_meV": null, "mean_spins_with_what_they_induce_μB": {"Fe": 1.97}, "chief_couplings": [{"pair": "Fe–Fe", "distance_Å": 2.39, "neighbours": 2, "spins": "parallel", "J_meV": 113.7}, {"pair": "Fe–Fe", "distance_Å": 3.77, "neighbours": 2, "spins": "parallel", "J_meV": 12.4}, {"pair": "Fe–Fe", "distance_Å": 4.44, "neighbours": 1, "spins": "opposed", "J_meV": -5.8}, {"pair": "Fe–Fe", "distance_Å": 4.44, "neighbours": 1, "spins": "parallel", "J_meV": -1.3}, {"pair": "Fe–Fe", "distance_Å": 5.04, "neighbours": 2, "spins": "parallel", "J_meV": -3.9}, {"pair": "Fe–Fe", "distance_Å": 5.04, "neighbours": 2, "spins": "opposed", "J_meV": -2.6}, {"pair": "Fe–Fe", "distance_Å": 5.44, "neighbours": 1, "spins": "parallel", "J_meV": 11.1}, {"pair": "Fe–Fe", "distance_Å": 5.84, "neighbours": 2, "spins": "parallel", "J_meV": 7.9}]}, "structure": {"cell": {"a": 3.766, "b": 13.825, "c": 4.436}, "sites": [["La", "4i", 0, 0.131, 0], ["Fe", "4j", 0, 0.3031, 0.5], ["Al", "2c", 0.5, 0, 0.5]], "relaxed_in": "r²SCAN", "starting_structure": "a guess, made by putting other elements into a known structure and scaling its cell"}, "ground_state": {"method": "r²SCAN", "program": "dft", "energy_above_hull_meV_per_atom": 232, "magnetic_order": "antiferromagnetic", "kind_of_order_is_decided_in_this_method": false}, "notes_on_the_results": {"notes": ["In this calculation it is a metal. The moment on La (0.38 μB) counts as induced, and not as a spin. Induced moments are by Hirshfeld's partitioning.", "All of one atom's couplings add up to: Fe +307 meV. In such a sum each counts as positive where it favours this order. The model fades them out between 12 and 24 Å, and each sum is of the faded ones, though the chief couplings are given whole. Pairs that the crystal's symmetry relates have different couplings in this order, which no Heisenberg model on a rigid lattice would give. The couplings are therefore averaged for all but the magnons, and then add up to: Fe +301 meV. In the model, parallel spins lie 8.2 meV per spin above this order, with the structure held.", "Cooled in UppASD, the model ends in a spiral or canted state, 0.58 meV per spin below this order. That gain is 0.4% of the cooled state's energy. In that state the Fe–Fe pairs at 5.04 Å that are opposed in this order have a mean cosine of +0.20, and the Fe–Fe pairs at 5.82 Å that are opposed in this order have a mean cosine of +0.20.", "In a classical Monte Carlo (UppASD) the cooled state orders at 561 K, against 1170 K in mean field. That state isn't the collinear order that was calculated, but is nearly level with it and has no net moment either, so its temperatures are taken for the crystal's.", "The response is on a k-mesh of 324 points, with a smearing of 0.1 eV.", "A metal's distant couplings converge slowly. In our test on 142 metals of up to 16 atoms, by the force theorem, a k-mesh 1.5 times as fine, with the couplings faded out by 36 Å, changed the mean-field temperature by a median 1%. It changed those stiffnesses and magnon speeds that we would give as values by a median 3%, and one in ten by over 14%, and it reversed the order's stability against small turns in 9 of the metals.", "The remaining notes are on the crystal's structure and ground state.", "The magnetic order is undecided, since the lowest states are too close to rank with confidence."]}, "run_times": {"this_property": ["r²SCAN single point (20 atoms, 48 k-points, spin-polarised, light settings): 10 s on 16 vCPUs (AMD EPYC).", "r²SCAN single point with exchange couplings (20 atoms, 324 k-points, spin-polarised): 17 min on 60 vCPUs (Intel Xeon).", "UppASD, classical Heisenberg Monte Carlo temperature scan with the model's ground state and spin waves (8 spins and 4,056 couplings per cell, supercells of some thousands of spins): 45 min on 2 vCPUs (AMD EPYC).", "Together these used 19 vCPU-hours."]}}